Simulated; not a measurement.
{"formula": "GdTeBr", "space_group": "Pmmn", "property": "refractive index and optical absorption", "method": {"name": "r²SCAN+rVV10 by independent particles, moved to HSE06's gap, without excitons, local fields, phonons or spin–orbit coupling", "program": "dft", "known_error": "We have no test on magnets, and in our tests on 54 other crystals with direct gaps over 1.2 eV, it missed the refractive index measured below the gap by 3% on average."}, "notes": ["In a magnet one shift for all transitions is crude, and those within an ion's own shell, which colour many such crystals, are missing. Local fields would lower the index and the absorption most for light polarised perpendicular to its layers. In our tests on four layered semiconductors, that index less the one within the layers was 0.2 to 0.6 too high, so a large birefringence may be half the real one, and a small one many times too small or of the wrong sign. If p, d or f levels of Te form a band edge, spin–orbit coupling mixes them, which can brighten a weak or forbidden transition, though not one that parity forbids, and can shrink the spread between polarisations. r²SCAN+rVV10 misplaces the f levels of Gd, so the transitions from or to them are unreliable.", "The onsets share the error of HSE06's gap. In our tests on 150 semiconductors to which it gave 1 to 4 eV, HSE06 missed the measured gap by 0.3 eV on average, and was up to about 1 eV too narrow in ionic ones.", "The remaining notes are on the crystal's structure and ground state.", "The gap in r²SCAN+rVV10 is typically 20 to 30% too narrow, by our tests.", "With spin–orbit coupling a gap in r²SCAN+rVV10 is usually too narrow, so it needn't be nearer the real one than the gap without.", "r²SCAN+rVV10 can choose the wrong magnetic order, or give one to a crystal that really has none."], "caution": "Some of these results are doubtful; see the notes after them.", "values": {"refractive_index_at_long_wavelengths": 2.43, "electronic_permittivity": 5.89, "refractive_index_at_589_nm": 2.71, "refractive_index_at_589_nm_by_polarisation": {"along a": 2.66, "along b": 3.0, "along c": 2.45}, "birefringence_at_long_wavelengths": 0.328, "birefringence_at_589_nm": 0.554, "abbe_number": null, "onset_of_direct_absorption_at_1_per_μm_eV": 2.44, "onset_above_band_gap_eV": 0.35, "onset_of_direct_absorption_at_10_per_μm_eV": 2.84, "direct_absorption_at_589_nm_per_μm": 0, "efficiency_of_an_ideal_solar_cell_0.5_μm_thick_by_direct_absorption_percent": 12.0}, "structure": {"origin_choice": 2, "cell": {"a": 4.27, "b": 6.119, "c": 8.14}, "sites": [["Gd", "2a", 0.25, 0.25, 0.1525], ["Te", "2b", 0.25, 0.75, 0.1252], ["Br", "2b", 0.25, 0.75, 0.6172]], "relaxed_in": "r²SCAN+rVV10", "starting_structure": "a calculated one, made by putting other elements into a structure from the Materials Project or the Crystallography Open Database and relaxing it with the learned potential PET-OMat"}, "ground_state": {"method": "r²SCAN+rVV10", "program": "dft", "energy_above_hull_meV_per_atom": 30, "magnetic_order": "antiferromagnetic"}, "notes_on_the_results": {"notes": ["Every transition is moved up by 0.38 eV, which makes the least direct gap 2.21 eV, as in HSE06. The band gap in HSE06 is 2.08 eV, and without phonons nothing is absorbed between the two.", "The transition across r²SCAN+rVV10's least direct gap is forbidden or nearly so: its Kane energy 2|p|²/m is under 0.01 eV. The first transition at that point whose mean Kane energy is 1 eV or more lies 0.71 eV higher.", "Some polarisation reaches 1 per μm at 2.36 eV, and at 2.66 eV all of them do, a spread of 0.30 eV. By axis, it is first reached at 2.48 eV along a, 2.36 eV along b and 2.66 eV along c.", "Up to 9 eV, the mean ε₂, smoothed by 0.1 eV, has peaks of 7.9 at 3.5 eV, 5.9 at 5.5 eV and 6.3 at 7.7 eV.", "The mean index rises by 0.3652 from 656 to 486 nm, for an Abbe number of 4.7, which doesn't count, since the crystal absorbs at or near those wavelengths.", "Sunlight (AM1.5G) offers 12.8 mA/cm² above the band gap of 2.08 eV, of which a film 500 nm thick on a mirror, with no reflection at its front, absorbs 7.4 by direct transitions. With only the radiative loss of a perfect absorber with that gap, a film's efficiency would be 12.0%.", "Spin–orbit coupling, which is left out, narrows the band gap by an estimated 0.15 eV, and may move the onsets by as much. The absorption at 589 nm could then be much stronger."]}, "run_times": {"this_property": ["HSE06 single point with band energies (12 atoms, 3×3×3 k-mesh, bands at 8 k-points, spin-polarised): 85 s on 16 vCPUs (Intel Xeon).", "PBEsol+U single point (12 atoms, 8 k-points, spin-polarised): 13 s on 4 vCPUs (Intel Xeon).", "HSE06 single point (12 atoms, 3×3×3 k-mesh, spin-polarised): 43 s on 16 vCPUs (Intel Xeon).", "r²SCAN+rVV10 single point with independent-particle optics (12 atoms, 90 k-points, 203 bands, k·p interpolation between the k-points, spin-polarised): 2.5 min on 16 vCPUs (Intel Xeon).", "r²SCAN+rVV10 single point with independent-particle optics (12 atoms, 90 k-points, 1 k-point for the optics, 73 empty bands, spin-polarised): 77 s on 16 vCPUs (Intel Xeon).", "Together these used 96 vCPU-minutes."]}}